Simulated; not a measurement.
{"formula": "In7Bi3", "space_group": "Cmmm", "property": "relaxed structure and formation energy", "method": {"name": "r²SCAN+rVV10", "program": "dft"}, "notes": ["DFT took every step of the relaxation. No distortion of lower symmetry was looked for, except any that an order of spins or orbitals brings, so the crystal may be unstable against one.", "The hull is built from a list of measured and predicted phases of these elements, in the same method. Most of those were relaxed by a learned potential and then loosely by DFT, which in a few left the potential's cell as it was.", "Without spin–orbit coupling, which lowers free atoms of Tl, Pb, Bi and Po, the cohesive energy is too high.", "The states at the Fermi level are averaged over about 0.1 eV.", "A label such as In1 counts that element's sites, in the structure's order.", "The formation energy is relative to fcc In and rhombohedral Bi."], "caution": "Some of these results are doubtful; see the notes after them.", "structure": {"cell": {"a": 4.835, "b": 17.602, "c": 6.633}, "sites": [["In", "2a", 0, 0, 0], ["In", "4j", 0, 0.1941, 0.5], ["In", "8n", 0, 0.4037, 0.2525], ["Bi", "2d", 0, 0, 0.5], ["Bi", "4i", 0, 0.1892, 0]], "relaxed_in": "r²SCAN+rVV10", "before_relaxation": {"source": "a calculated one from the Alexandria database", "space_group": "C2/m", "cell": {"a": 18.02, "b": 4.588, "c": 7.137, "beta": 94.17}, "sites": [["In", "2a", 0, 0, 0], ["In", "4i", 0.1993, 0, 0.586], ["In", "4i", 0.3994, 0, 0.697], ["In", "4i", 0.4019, 0, 0.2097], ["Bi", "2c", 0, 0, 0.5], ["Bi", "4i", 0.1947, 0, 0.0755]]}}, "values": {"formation_energy_eV_per_atom": 0.041, "energy_above_hull_meV_per_atom": 64, "cohesive_energy_eV_per_atom": 2.58, "band_gap_eV": 0.0, "states_at_fermi_level_per_eV_per_atom": 0.46, "unenhanced_sommerfeld_coefficient_mJ_per_K2_per_mol_of_atoms": 1.09, "density_g_per_cm3": 8.42, "volume_Å3_per_atom": 28.23, "magnetic_order": "none", "formation_energy_with_spin_orbit_eV_per_atom": 0.038, "band_gap_with_spin_orbit_eV": 0.0, "states_at_fermi_level_with_spin_orbit_per_eV_per_atom": 0.49, "dimensions_of_bonding": 3, "is_polar": false, "nearest_neighbours_Å": {"In–In": 3.12, "Bi–Bi": 3.23, "In–Bi": 3.32}, "neighbours": {"In1": "4 Bi (2 at 3.32 and 2 at 3.33 Å) and 8 In at 3.39 Å [cuboctahedron]", "In2": "6 In (2 at 3.12 and 4 at 3.39 Å) and 3 Bi (2 at 3.32 and 1 at 3.42 Å)", "In3": "7 In (1 at 3.28, 1 at 3.35 and 5 at 3.39 Å) and 4 Bi (2 at 3.36 and 2 at 3.38 Å)", "Bi1": "12 In (2 at 3.32, 8 at 3.38 and 2 at 3.42 Å) [cuboctahedron]", "Bi2": "2 Bi at 3.23 Å and 7 In (2 at 3.32, 1 at 3.33 and 4 at 3.36 Å)"}, "lowest_mixture_of_other_formulas": [{"formula": "InBi", "space_group": "F-43m", "share_of_atoms": 0.6, "formation_energy_eV_per_atom": -0.04, "structure_is_from": "the Materials Project"}, {"formula": "In", "share_of_atoms": 0.4}], "energy_above_that_mixture_meV_per_atom": 64}, "notes_on_the_results": {"notes": ["The values with spin–orbit coupling rest on a further run, with no atom moved. All the others leave it out. The coupling's change in the states at the Fermi level is only rough, above all near a band's edge, since its tetrahedra aren't corrected for the bands' curvature.", "The crystal's relaxation began in space group C2/m with 10 atoms in the primitive cell, and ended within 0.03 Å of the higher symmetry of space group Cmmm.", "Started from a learned potential's guess instead, DFT relaxes the crystal into another form, which isn't clearly lower.", "The InBi in the mixture lies 13 meV per atom below a measured form, which is in space group P4/nmm (COD 9008957).", "Another structure of this formula, one from Alexandria in space group C2/m, lies 1 meV per atom below the crystal, which counts as a tie, and has nearly the same volume.", "No lower state came from starting with parallel or opposed spins."], "on_the_method": {"known_error": "On compounds with a large volume per atom in our tests, it missed measured formation enthalpies by 0.06 eV per atom and volumes by 1.7% on average. Its competing phases and elements may have used any of our builds. Put on one zero, their energies agreed within 0.13 meV per atom in nine of ten, but about one magnetic run in fifty ended in another state."}}, "run_times": {"relaxation_and_ground_state": ["The learned potential PET-MAD, first guess at the structure, which DFT may not use (10 atoms): 11 s on 4 vCPUs (Intel Xeon).", "r²SCAN+rVV10 single point, 4 runs (10 atoms): from 6 s (120 k-points, light settings) to 17 s (36 k-points, spin-polarised) on 4 vCPUs (AMD EPYC), summing to 51 s.", "r²SCAN+rVV10 single point, 18 runs: from 6 s (10 atoms, 135 k-points, light settings) to 21 s (20 atoms, 60 k-points, spin-polarised, light settings) on 16 vCPUs (AMD EPYC), summing to 3.6 min.", "r²SCAN+rVV10 relaxation, 6 runs (10 atoms): from 9 s (48 k-points, 2 steps) to 47 s (360 k-points, 10 steps) on 16 vCPUs (AMD EPYC), summing to 2.3 min.", "r²SCAN+rVV10 single point with band energies (10 atoms, 162 k-points, bands at 236 k-points): 13 s on 16 vCPUs (AMD EPYC).", "r²SCAN+rVV10 single point with density of states (10 atoms, 72 k-points, 576-point k-mesh for the density of states): 12 s on 16 vCPUs (AMD EPYC).", "r²SCAN+rVV10+SOC single point with density of states (10 atoms, 72 k-points, 576-point k-mesh for the density of states): 40 s on 16 vCPUs (AMD EPYC).", "Together these used 1.9 vCPU-hours."]}}